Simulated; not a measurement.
{"formula": "Cd5Mn3Cl16", "space_group": "Cm", "property": "Bader charges", "method": {"name": "r²SCAN+U+rVV10 (U = 1.7 eV on Mn), with Bader's analysis of the density", "program": "our DFT code", "known_error": "In our tests on over 100 crystals, our DFT code's and VASP's mean charges of an element differed by 0.01 e in the median, and by about 0.3 e at most, in perchlorates, where our DFT code's match a calculation with all the electrons."}, "notes": ["Sites are numbered by element in the order of the structure's list, and are given only where an element's atoms differ by 0.05 e or more.", "A Bader charge is not an oxidation state: in a salt it's usually smaller, and in an alloy it also counts how the atoms share the space.", "Our own script averages the atoms' charges, and gives any maximum of the density on a bond between two like atoms of a non-metal or metalloid to those atoms.", "The remaining notes are on the crystal's structure and ground state.", "In our tests on five chlorides and bromides, the gap in r²SCAN with a U was up to 1.5 eV too narrow.", "r²SCAN+U+rVV10 can choose the wrong magnetic order, or give one to a crystal that really has none."], "caution": "The crystal's structure or ground state is in some doubt; see the notes after the results.", "values": {"mean_charges_e": {"Cd": 1.22, "Mn": 1.46, "Cl": -0.66}, "charges_of_unlike_sites_e": {"Cl1": -0.69, "Cl2": -0.69, "Cl3": -0.6, "Cl4": -0.64, "Cl5": -0.7, "Cl6": -0.64, "Cl7": -0.68, "Cl8": -0.62, "Cl9": -0.65, "Cl10": -0.65, "Cl11": -0.66, "Cl12": -0.66}, "mean_basin_volumes_Å3": {"Cd": 15.7, "Mn": 11.3, "Cl": 29.1}}, "structure": {"cell": {"a": 13.024, "b": 7.499, "c": 11.881, "beta": 90.47}, "sites": [["Cd", "2a", 0, 0, 0], ["Cd", "2a", 0.1669, 0, 0.736], ["Cd", "2a", 0.5003, 0, 0.2333], ["Cd", "4b", 0.4159, 0.2476, 0.4999], ["Mn", "2a", 0.6632, 0, 0.5001], ["Mn", "4b", 0.2475, 0.2477, 0.001], ["Cl", "2a", 0.1703, 0, 0.1208], ["Cl", "2a", 0.3237, 0, 0.879], ["Cl", "2a", 0.3383, 0, 0.3699], ["Cl", "2a", 0.5039, 0, 0.6234], ["Cl", "2a", 0.6698, 0, 0.1176], ["Cl", "2a", 0.826, 0, 0.3831], ["Cl", "2a", 0.8263, 0, 0.8865], ["Cl", "2a", 0.9924, 0, 0.6275], ["Cl", "4b", 0.0815, 0.2633, 0.374], ["Cl", "4b", 0.089, 0.2424, 0.875], ["Cl", "4b", 0.2474, 0.2593, 0.621], ["Cl", "4b", 0.4093, 0.2556, 0.1223]], "relaxed_in": "r²SCAN+U+rVV10 (U = 1.7 eV on Mn)", "starting_structure": "a calculated one from the Alexandria database"}, "ground_state": {"method": "r²SCAN+U+rVV10", "program": "our DFT code", "energy_above_hull_meV_per_atom": 10, "magnetic_order": "ferrimagnetic", "kind_of_order_is_decided_in_this_method": false}, "notes_on_the_results": {"notes": ["The remaining notes are on the crystal's structure and ground state.", "The magnetic order is undecided, since the lowest states are too close to rank with confidence."]}, "run_times": {"this_property": ["Our DFT code, r²SCAN+U+rVV10 single point with Bader charges (24 atoms, 90 k-points, spin-polarised): 2.4 min on 16 vCPUs (Intel Xeon)."]}}